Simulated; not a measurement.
{"formula": "FePdPtAg", "space_group": "P4mm", "property": "electric field gradients and quadrupole couplings", "method": {"name": "r²SCAN", "program": "our DFT code", "known_error": "These runs use our DFT code's usual PAW data, as the ground state did."}, "notes": ["The gradients are for atoms at rest. Vzz is the tensor's principal value of largest size. A coupling is the size of eQVzz/h, for the isotope's tabulated quadrupole moment Q (Stone, IAEA, INDC(NDS)-0833, 2021).", "Spin–orbit coupling is left out, which can move the gradients at and beside Pt. In our tests it moved some heavy elements' by next to nothing, and Bi's in Bi₂Se₃ by over half.", "We haven't compared a gradient at Pt with measurement, so the known error doesn't cover it.", "The gradients are those of the magnetic state, whose order, uneven filling of the orbitals or slight distortion can give a site a gradient or an asymmetry that the structure's symmetry forbids. Where it makes a site's atoms differ, the largest is given. An NQR line leaves out the hyperfine field of that order, which would split it.", "The remaining notes are on the crystal's structure and ground state.", "r²SCAN puts the magnetic metals Cr, Fe and Co too low in energy beside many of their compounds, so one that has been made can seem unstable, most of all where that element is among its competing phases.", "r²SCAN can give a metal moments that are too large, or that the real one lacks, and can choose the wrong order."], "caution": "Some of these results are doubtful; see the notes after them.", "values": {"sites": {"Fe": {"Vzz_1e21_V_per_m2": -0.75, "asymmetry": 0.0}, "Pd": {"Vzz_1e21_V_per_m2": 1.44, "asymmetry": 0.0, "isotope": "105Pd", "quadrupole_coupling_size_MHz": 23.0, "highest_NQR_line_MHz": 6.91}, "Pt": {"Vzz_1e21_V_per_m2": 5.46, "asymmetry": 0.0, "Vzz_axis": "along c"}, "Ag": {"Vzz_1e21_V_per_m2": -0.75, "asymmetry": 0.0}}}, "structure": {"cell": {"a": 2.878, "c": 7.298}, "sites": [["Fe", "1a", 0, 0, 0], ["Pd", "1b", 0.5, 0.5, 0.2241], ["Pt", "1b", 0.5, 0.5, 0.7802], ["Ag", "1a", 0, 0, 0.4987]], "relaxed_in": "r²SCAN", "starting_structure": "a calculated one from the Alexandria database"}, "ground_state": {"method": "r²SCAN", "program": "our DFT code", "energy_above_hull_meV_per_atom": 33, "magnetic_order": "ferromagnetic"}, "notes_on_the_results": {"notes": ["By Löwdin's projections in our DFT code, Pt's d orbitals hold 9.13 electrons, and dxy + dx²−y² − (dxz + dyz)/2 − dz² is −0.06, with z along the axis of Vzz. These counts move charge from anions to cations, so they compare only between sites with like neighbours, and to about 0.03 electron. A positive imbalance makes Vzz more positive, but uneven p orbitals, which aren't counted, often outweigh it.", "The gradient at Pd and Pt is what is left of large parts that cancel. In our repeats of gradients over 0.3 × 10²¹ V/m² that passed our other checks, our DFT code's and VASP's sizes differed by over a quarter at 3 of 36 sites of Pd.", "At Fe, Pd and Ag, a coarser mesh of k-points may change the gradient by up to a quarter, or by 0.04 × 10²¹ V/m² where it is small."]}, "run_times": {"this_property": ["Our DFT code, r²SCAN single point with electric field gradients (4 atoms, 16,820 k-points, spin-polarised): 81 s on 16 vCPUs (Intel Xeon).", "Our DFT code, r²SCAN single point with electric field gradients on a coarser k-mesh as a check (4 atoms, 6,272 k-points, spin-polarised): 2.1 min on 4 vCPUs (Intel Xeon).", "Our DFT code, r²SCAN single point (4 atoms, 4,096 k-points, spin-polarised): 2.5 min on 4 vCPUs (AMD EPYC).", "Together these used 40 vCPU-minutes."]}}